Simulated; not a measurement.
{"formula": "Ti5Ta5P6", "space_group": "Amm2", "property": "electric field gradients and quadrupole couplings", "method": {"name": "r²SCAN", "program": "dft", "known_error": "In our tests on 74 crystals, 83 quadrupole couplings of various elements lay typically 10% from the measured ones, and within 25% four times in five, though small ones can be far off."}, "notes": ["The gradients are for atoms at rest. Vzz is the tensor's principal value of largest size. A coupling is the size of eQVzz/h, for the isotope's tabulated quadrupole moment Q (Stone, IAEA, INDC(NDS)-0833, 2021). A site's number counts its element's sites in the structure's order.", "Spin–orbit coupling is left out, which can move the gradients at and beside Ta. In our tests it moved some heavy elements' by next to nothing, and Bi's in Bi₂Se₃ by over half."], "structure": {"cell": {"a": 5.078, "b": 12.621, "c": 7.253}, "sites": [["Ti", "2a", 0, 0, 0], ["Ti", "8f", 0.2488, 0.1664, 0.2487], ["Ta", "2b", 0.5, 0, 0.5022], ["Ta", "4d", 0, 0.1274, 0.6204], ["Ta", "4e", 0.5, 0.1242, 0.8737], ["P", "2a", 0, 0, 0.3541], ["P", "2b", 0.5, 0, 0.1432], ["P", "4d", 0, 0.1936, 0.945], ["P", "4e", 0.5, 0.1981, 0.5506]], "relaxed_in": "r²SCAN", "starting_structure": "a calculated one from the Alexandria database"}, "values": {"sites": {"Ti1": {"Vzz_1e21_V_per_m2": 2.71, "asymmetry": 0.2, "Vzz_axis": "along a", "isotope": "49Ti", "quadrupole_coupling_size_MHz": 16.2, "highest_NQR_line_MHz": 3.45}, "Ti2": {"Vzz_1e21_V_per_m2": -1.71, "asymmetry": 0.36, "Vzz_axis": "along a (towards a neighbouring Ti)", "isotope": "49Ti", "quadrupole_coupling_size_MHz": 10.2, "highest_NQR_line_MHz": 2.16}, "Ta1": {"Vzz_1e21_V_per_m2": 13.2, "asymmetry": 0.05, "isotope": "181Ta", "quadrupole_coupling_size_MHz": 1013, "highest_NQR_line_MHz": 217}, "Ta2": {"Vzz_1e21_V_per_m2": 13.2, "asymmetry": 0.37, "isotope": "181Ta", "quadrupole_coupling_size_MHz": 1012, "highest_NQR_line_MHz": 214}, "Ta3": {"Vzz_1e21_V_per_m2": 15.2, "asymmetry": 0.23, "isotope": "181Ta", "quadrupole_coupling_size_MHz": 1164, "highest_NQR_line_MHz": 248}, "P1": {"Vzz_1e21_V_per_m2": 4.77, "asymmetry": 0.48}, "P2": {"Vzz_1e21_V_per_m2": 3.79, "asymmetry": 0.72}, "P3": {"Vzz_1e21_V_per_m2": 3.97, "asymmetry": 0.65}, "P4": {"Vzz_1e21_V_per_m2": 3.95, "asymmetry": 0.69}}}, "ground_state": {"method": "r²SCAN", "program": "dft", "energy_above_hull_meV_per_atom": 81, "magnetic_order": "none"}, "notes_on_the_results": {"notes": ["At Ta1, Ta2, Ta3, P1, P2, P3 and P4, a coarser mesh of k-points may change the gradient by up to a quarter, or by 0.04 × 10²¹ V/m² where it is small."]}, "run_times": {"this_property": ["r²SCAN single point with electric field gradients, 2 runs (16 atoms): 22 s (420 k-points) and 24 s (800 k-points) on 16 vCPUs."]}}